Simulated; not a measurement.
{"series": "Core levels of the products of the adsorption of the compounds MCl3 on Ir(111), with a quarter layer of O in fcc hollows (2×2)", "what_changes": "the central atom M", "about": "These values are gathered from the members' own records, and the series may have further members that aren't given here. A pair of members is compared in the methods that have both. The methods disagree on it if two put it in opposite orders, each by more than any stated margin, and it's otherwise too close to tell if one is within that margin. Signs are counted likewise. A percentage is null where the mean size is within the margin. Agreement between methods doesn't show that they're right.", "quantities": [{"quantity": "Cl 2p3/2 binding energy from the Fermi level, in eV", "methods_and_checks": ["Plane-wave PAW DFT in VASP 6.6.1, as the difference of total energies with and without a core hole, corrected on a surface for the hole's periodic images. Each functional takes the same structure, which r²SCAN+rVV10 in our DFT code relaxed, mostly from a learned potential's proposal. Each element's binding energies are tied to one measured line, so the functionals' agreement on their size shows little, and it's their changes between members that test them. The runs have a frozen core, and on our test molecules r²SCAN's 2p shifts of Al, Si, P and S were on average 6 to 7% larger than all-electron PySCF's, by up to 0.6 eV, and some metals' were off by as large a share or more. A small shift whose initial- and final-state parts nearly cancel can be off by a larger one. A member with unlike atoms of an element gives the sort that its note names. Unless the quantity names an element, that atom can be of another element from one member to the next, as the one that binds comes first. Outside metals each face has its own zero, its vacuum level, so a change of binding energy between faces includes that of their potentials, and spectra wouldn't show it as it stands. Members can differ in their site and coverage, and their own records have the known errors."], "members": [{"member": "PCl3", "note": "2p3/2 of Cl, bonded to Ir of the surface; its sort is unchecked against measurements", "r²SCAN": 196.87, "RPBE": 197.01, "PBEsol": 197.07}, {"member": "GaCl3", "note": "2p3/2 of Cl, bonded to Ir of the surface; its sort is unchecked against measurements", "r²SCAN": 196.82, "RPBE": 196.98, "PBEsol": 197.02}], "agreement": {"margin": 0.1, "all methods": {"on_each_member's_sign": {"agree": 2, "disagree": 0}, "on_each_pair's_order": {"agree": 0, "disagree": 0, "too_close_to_tell": 1}}, "RPBE against r²SCAN": {"on_each_member's_sign": {"agree": 2, "disagree": 0}, "on_each_pair's_order": {"agree": 0, "disagree": 0, "too_close_to_tell": 1}, "mean_difference": 0.15, "mean_absolute_difference_as_percent_of_the_mean_size": 0.1, "mean_absolute_difference_in_changes_between_members_as_percent_of_their_mean_size": null}, "PBEsol against r²SCAN": {"on_each_member's_sign": {"agree": 2, "disagree": 0}, "on_each_pair's_order": {"agree": 0, "disagree": 0, "too_close_to_tell": 1}, "mean_difference": 0.2, "mean_absolute_difference_as_percent_of_the_mean_size": 0.1, "mean_absolute_difference_in_changes_between_members_as_percent_of_their_mean_size": null}}}, {"quantity": "shift from the substrate's own line, of a surface atom that the species has changed, in eV", "methods_and_checks": ["Plane-wave PAW DFT in VASP 6.6.1, as the difference of total energies with and without a core hole, corrected on a surface for the hole's periodic images. Each functional takes the same structure, which r²SCAN+rVV10 in our DFT code relaxed, mostly from a learned potential's proposal. Each element's binding energies are tied to one measured line, so the functionals' agreement on their size shows little, and it's their changes between members that test them. The runs have a frozen core, and on our test molecules r²SCAN's 2p shifts of Al, Si, P and S were on average 6 to 7% larger than all-electron PySCF's, by up to 0.6 eV, and some metals' were off by as large a share or more. A small shift whose initial- and final-state parts nearly cancel can be off by a larger one. A member with unlike atoms of an element gives the sort that its note names. Unless the quantity names an element, that atom can be of another element from one member to the next, as the one that binds comes first. Outside metals each face has its own zero, its vacuum level, so a change of binding energy between faces includes that of their potentials, and spectra wouldn't show it as it stands. Members can differ in their site and coverage, and their own records have the known errors."], "members": [{"member": "PCl3", "note": "4f7/2 of surface Ir bonded to 9 Ir, and to P of the species; its sort is unchecked against measurements", "r²SCAN": -0.1, "RPBE": -0.12, "PBEsol": -0.13}, {"member": "GaCl3", "note": "4f7/2 of surface Ir bonded to 9 Ir, and to Cl of the species; its sort is unchecked against measurements", "r²SCAN": -0.37, "RPBE": -0.36, "PBEsol": -0.35}], "agreement": {"margin": 0.1, "all methods": {"on_each_member's_sign": {"agree": 1, "disagree": 0, "too_close_to_tell": 1}, "on_each_pair's_order": {"agree": 1, "disagree": 0}}, "RPBE against r²SCAN": {"on_each_member's_sign": {"agree": 1, "disagree": 0, "too_close_to_tell": 1}, "on_each_pair's_order": {"agree": 1, "disagree": 0}, "mean_difference": -0.005, "mean_absolute_difference_as_percent_of_the_mean_size": 6.4, "mean_absolute_difference_in_changes_between_members_as_percent_of_their_mean_size": 11.1}, "PBEsol against r²SCAN": {"on_each_member's_sign": {"agree": 1, "disagree": 0, "too_close_to_tell": 1}, "on_each_pair's_order": {"agree": 1, "disagree": 0}, "mean_difference": -0.005, "mean_absolute_difference_as_percent_of_the_mean_size": 10.6, "mean_absolute_difference_in_changes_between_members_as_percent_of_their_mean_size": 18.5}}}]}